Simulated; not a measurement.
{"formula": "C14H14S2", "space_group": "P2_1", "property": "band gap", "method": {"name": "HSE06, without phonons or spin–orbit coupling, but for the values that name the coupling", "program": "dft", "known_error": "In our tests on crystals of molecules or rare-gas atoms, HSE06's gap was 2 to 4.6 eV narrower than our G₀W₀'s and 3.8 narrower than one measured band gap, though 0.3 above one edge of absorption."}, "notes": ["Coordinates of k are in the reciprocal axes of the conventional cell."], "values": {"band_gap_eV": 4.56, "gap_type": "indirect", "valence_top_at": "zone-boundary point k = (0.5, 0.5, −0.5)", "conduction_bottom_at": "zone-boundary point k = (0.5, 0, −0.5)", "least_direct_gap_eV": 4.59, "least_direct_gap_at": "zone-boundary point k = (0, 0, 0.5)", "band_gap_with_spin_orbit_eV": 4.56}, "structure": {"cell": {"a": 7.353, "b": 5.654, "c": 14.558, "beta": 93.32}, "sites": [["C", "2a", 0.0186, 0, 0.4156], ["C", "2a", 0.0316, 0.0735, 0.6768], ["C", "2a", 0.1368, 0.6299, 0.3662], ["C", "2a", 0.1504, 0.4461, 0.6263], ["C", "2a", 0.1359, 0.0808, 0.1777], ["C", "2a", 0.1652, 0.844, 0.4123], ["C", "2a", 0.1753, 0.2322, 0.6734], ["C", "2a", 0.167, 0.1988, 0.0132], ["C", "2a", 0.1976, 0.0324, 0.0833], ["C", "2a", 0.2205, 0.1574, 0.9248], ["C", "2a", 0.2842, 0.8214, 0.0621], ["C", "2a", 0.3095, 0.9474, 0.9056], ["C", "2a", 0.3465, 0.9104, 0.4571], ["C", "2a", 0.341, 0.778, 0.9743], ["H", "2a", 0.037, 0.1667, 0.4518], ["H", "2a", -0.0077, 0.1325, 0.1747], ["H", "2a", 0.0511, 0.907, 0.7127], ["H", "2a", 0.0978, 0.3629, 0.0278], ["H", "2a", 0.1528, 0.9265, 0.2222], ["H", "2a", 0.1953, 0.2891, 0.8714], ["H", "2a", 0.2134, 0.2269, 0.21], ["H", "2a", 0.2485, 0.5049, 0.3632], ["H", "2a", 0.262, 0.5711, 0.6234], ["H", "2a", 0.3087, 0.688, 0.1151], ["H", "2a", 0.3336, 0.9631, 0.5288], ["H", "2a", 0.4038, 0.062, 0.4219], ["H", "2a", 0.4114, 0.6147, 0.9598], ["H", "2a", 0.4438, 0.7658, 0.455], ["S", "2a", 0.3876, 0.8745, 0.7955], ["S", "2a", 0.3971, 0.1839, 0.7262]], "relaxed_in": "r²SCAN+rVV10", "starting_structure": "a measured one from the Crystallography Open Database"}, "ground_state": {"method": "r²SCAN+rVV10", "program": "dft", "energy_above_hull_meV_per_atom": 123, "band_gap_eV": 3.77, "magnetic_order": "none"}, "notes_on_the_results": {"notes": ["Spin–orbit coupling doesn't change the gap in r²SCAN on this structure, and so is taken not to change HSE06's.", "The remaining notes are on the crystal's structure and ground state.", "Its volume ends 6% smaller than in the measured structure from which it began. The calculation leaves out thermal and zero-point expansion."]}, "run_times": {"this_property": ["HSE06 single point with band energies (60 atoms, 8 k-points, bands at 8 k-points): 68 s on 16 vCPUs (Intel Xeon).", "r²SCAN single point, 2 runs (60 atoms): 11 s (18 k-points) and 19 s (64 k-points) on 16 vCPUs (AMD EPYC).", "r²SCAN single point with band energies, 2 runs (60 atoms, 18 k-points): 25 s (bands at 42 k-points) and 35 s (bands at 44 k-points) on 16 vCPUs.", "r²SCAN+SOC single point with band energies (60 atoms, 18 k-points, with a search for the band edges over many further k-points): 2.5 min on 16 vCPUs (Intel Xeon).", "Together these used 82 vCPU-minutes.", "Of these, the runs added for a study of the band edges with spin–orbit coupling (methods run: r²SCAN, r²SCAN+SOC) used 63 vCPU-minutes.", "A calculation may also rest on runs that weren't added for it."]}}